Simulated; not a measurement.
{"formula": "Ba3Ag3In8", "space_group": "C2/m", "property": "electric field gradients and quadrupole couplings", "method": {"name": "r²SCAN", "program": "dft", "known_error": "In our tests on 74 crystals, 83 quadrupole couplings of various elements lay typically 10% from the measured ones, and within 25% four times in five, though small ones can be far off."}, "notes": ["The gradients are for atoms at rest. Vzz is the tensor's principal value of largest size. A coupling is the size of eQVzz/h, for the isotope's tabulated quadrupole moment Q (Stone, IAEA, INDC(NDS)-0833, 2021). A site's number counts its element's sites in the structure's order.", "Spin–orbit coupling is left out, which can move the gradients at and beside In. In our tests it moved some heavy elements' by next to nothing, and Bi's in Bi₂Se₃ by over half."], "caution": "Some of these results are doubtful; see the notes after them.", "values": {"sites": {"Ba1": {"Vzz_1e21_V_per_m2": 3.77, "asymmetry": 0.95, "isotope": "137Ba", "quadrupole_coupling_size_MHz": 21.5, "highest_NQR_line_MHz": 12.3}, "Ba2": {"Vzz_1e21_V_per_m2": -3.48, "asymmetry": 0.32, "isotope": "137Ba", "quadrupole_coupling_size_MHz": 19.9, "highest_NQR_line_MHz": 10.1}, "Ag1": {"Vzz_1e21_V_per_m2": -2.5, "asymmetry": 0.18}, "Ag2": {"Vzz_1e21_V_per_m2": 3.52, "asymmetry": 0.96}, "In1": {"Vzz_1e21_V_per_m2": -6.65, "asymmetry": 0.48, "Vzz_axis": "at 50° to its shortest bond (to Ag)", "isotope": "115In", "quadrupole_coupling_size_MHz": 124, "highest_NQR_line_MHz": 20.3}, "In2": {"Vzz_1e21_V_per_m2": 5.87, "asymmetry": 0.31, "Vzz_axis": "at 86° to its shortest bond (to Ag)", "isotope": "115In", "quadrupole_coupling_size_MHz": 110, "highest_NQR_line_MHz": 18.1}, "In3": {"Vzz_1e21_V_per_m2": 5.13, "asymmetry": 0.1, "Vzz_axis": "at 84° to its shortest bond (to Ag)", "isotope": "115In", "quadrupole_coupling_size_MHz": 95.7, "highest_NQR_line_MHz": 15.9}, "In4": {"Vzz_1e21_V_per_m2": -3.07, "asymmetry": 0.51, "Vzz_axis": "towards a neighbouring Ag", "isotope": "115In", "quadrupole_coupling_size_MHz": 57.2, "highest_NQR_line_MHz": 9.34}}}, "structure": {"cell": {"a": 18.057, "b": 5.073, "c": 10.245, "beta": 124.09}, "sites": [["Ba", "2a", 0, 0, 0], ["Ba", "4i", 0.2878, 0, 0.2863], ["Ag", "2c", 0, 0, 0.5], ["Ag", "4i", 0.3484, 0, 0.9965], ["In", "4i", 0.1412, 0, 0.4327], ["In", "4i", 0.1427, 0, 0.8582], ["In", "4i", 0.3464, 0, 0.7156], ["In", "4i", 0.4961, 0, 0.3242]], "relaxed_in": "r²SCAN", "starting_structure": "a calculated one from the Alexandria database"}, "ground_state": {"method": "r²SCAN", "program": "dft", "energy_above_hull_meV_per_atom": 79, "magnetic_order": "none"}, "notes_on_the_results": {"notes": ["At In2, a coarser mesh of k-points changes the gradient by 6%.", "By Löwdin's projections, In1's p orbital along the axis of Vzz holds 0.74 electrons, and the two across it 0.62 each on average; In2's p orbital along the axis of Vzz holds 0.66 electrons, and the two across it 0.73 each on average; In3's p orbital along the axis of Vzz holds 0.67 electrons, and the two across it 0.75 each on average. These counts move charge from anions to cations, so they compare only between sites with like neighbours, and to about 0.03 electron. In our tests an imbalance of under 0.2 electron followed the gradient poorly.", "At Ba1, Ba2, Ag1 and Ag2, a coarser mesh of k-points may change the gradient by up to a quarter, or by 0.04 × 10²¹ V/m² where it is small.", "Where the asymmetry is near 1, Vzz's sign and axis say little.", "The remaining notes are on the crystal's structure and ground state.", "Another structure of this formula, one from Alexandria in space group Immm, lies 24 meV per atom below the crystal."]}, "run_times": {"this_property": ["r²SCAN single point with electric field gradients, 2 runs (14 atoms): 9 s (240 k-points) and 46 s (540 k-points) on 16 vCPUs.", "r²SCAN single point (14 atoms, 240 k-points): 31 s on 16 vCPUs (Intel Xeon).", "Together these used 23 vCPU-minutes."]}}